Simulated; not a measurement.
{"formula": "K2NpS3", "space_group": "C2/m", "property": "effective masses", "method": {"name": "r²SCAN+rVV10 without spin–orbit coupling or phonons, as the bare bands' conductivity masses, averaged over each edge's carriers at 300 K", "program": "The DFT code and BoltzTraP2 26.3.1"}, "notes": ["A carrier's mass is the harmonic mean over directions.", "The distance to the next band is the least at one k-point, among the states within 0.1 eV of the edge.", "The moments are held in their order, which a real crystal may have lost at 300 K. Another order, even of nearly the same energy, can halve or double a heavy mass.", "Values are capped at 50 mₑ. A heavier mass is only rough, and the interpolation's noise can make it far too light.", "In reality an actinide's 5f bands are much changed by spin–orbit coupling and by correlation, which are left out, so the figures for any edge that is made of them are only a rough guide.", "The remaining notes are on the crystal's structure and ground state.", "A partly filled 5f shell has several states in r²SCAN, and a calculation can end in one that is up to 0.1 eV per atom above the lowest, with another gap and another ranking of the magnetic orders.", "The ground state's moments on neptunium are the spins alone, without the orbital moments that spin–orbit coupling brings. The real moments on neptunium, and their order, may be quite different, or they may vanish.", "r²SCAN puts the filled 5f levels of neptunium too high and the empty ones too low, so the real gap may be much wider than r²SCAN's.", "With spin–orbit coupling a gap in r²SCAN+rVV10 is usually too narrow, so it needn't be nearer the real one than the gap without.", "r²SCAN+rVV10 can choose the wrong magnetic order, or give one to a crystal that really has none."], "caution": "Some of these results are doubtful; see the notes after them.", "structure": {"cell": {"a": 7.228, "b": 12.499, "c": 7.63, "beta": 108.57}, "sites": [["K", "2a", 0, 0, 0], ["K", "2d", 0, 0.5, 0.5], ["K", "4g", 0, 0.3461, 0], ["Np", "4h", 0, 0.1678, 0.5], ["S", "4i", 0.1972, 0, 0.7051], ["S", "8j", 0.242, 0.1871, 0.2909]], "relaxed_in": "r²SCAN+rVV10", "starting_structure": "a calculated one from the Alexandria database"}, "values": {"electron_mass_mₑ": 15, "electron_masses_by_direction_mₑ": {"along a": 5.4, "along b": "over 50", "normal to the ab plane": "over 50"}, "electron_density_of_states_mass_mₑ": 15, "effective_density_of_conduction_states_at_300_K_per_cm3": 1.4e+21, "distance_to_the_next_conduction_band_of_its_spin_eV": 0.01, "hole_mass_mₑ": 15, "hole_masses_by_direction_mₑ": {"at 7° from a": 6.2, "at 7° from the normal to the ab plane": 25, "along b": "over 50"}, "hole_density_of_states_mass_mₑ": 12, "effective_density_of_valence_states_at_300_K_per_cm3": 1.1e+21, "distance_to_the_next_valence_band_of_its_spin_eV": 0.0}, "ground_state": {"method": "r²SCAN+rVV10", "program": "dft", "energy_above_hull_meV_per_atom": 0, "magnetic_order": "antiferromagnetic"}, "notes_on_the_results": {"notes": ["Electrons: 5.38 mₑ along a, 150 along b and 270 normal to the ab plane, with a harmonic mean of 15.3. Their density-of-states mass, with all bands and valleys, is 14.7 mₑ. At the edge's own wavevector, the next band of its spin lies 0.04 eV higher. Among the states within 0.1 eV of the edge, that vertical distance falls to about 0.01 eV.", "Holes: 6.21 mₑ at 7° from a, 25.4 at 7° from the normal to the ab plane and 250 along b, with a harmonic mean of 14.7. Their density-of-states mass, with all bands and valleys, is 12.4 mₑ. At the edge's own wavevector, the next band of its spin lies 0.03 eV lower. Among the states within 0.1 eV of the edge, that vertical distance falls to zero.", "The gap of these bands, 1.19 eV, is well under HSE06's, 2.61, so their edges may be other states than the real ones, or have other shapes.", "The magnetic cell is twice as large as the crystal's primitive cell. That folds the bands, so the next band can be the same one, brought from another wavevector."], "on_the_method": {"known_error": "We have no test on magnets or on bands as narrow as its electrons' and holes', whose masses depend strongly on the functional, and whose real carriers often hop as small polarons."}}, "run_times": {"this_property": ["r²SCAN+rVV10 single point with band energies, 6 runs (24 atoms, 60 k-points, spin-polarised): from 2.3 min (bands at 2 k-points) to 6.3 min (bands at 320 k-points) on 16 vCPUs (AMD EPYC), summing to 23 min.", "BoltzTraP2, band interpolation and Boltzmann transport (24 atoms, 24 bands, 186 irreducible k-points): 6 s on 4 vCPUs (AMD EPYC).", "Together these used 6.2 vCPU-hours."]}}